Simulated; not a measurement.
{"material": "amorphous Hf₆₄Zr₃₆ oxide", "nominal_atomic_percent": {"Hf": 21.33, "O": 66.67, "Zr": 12.0}, "how_its_cells_were_made": "The learned potential PET-MAD-S 1.6 cooled 6 melts of about 100 atoms (starting temperature 4300 to 4500 K) at 95 to 290 K/ps, with its pressure corrected to DFT's, to 45% of their starting temperature, and then to 300 K in a few ps. VASP, in r²SCAN+rVV10 without spin, then relaxed each glass's atoms and volume at 0 K. Springs kept the hot anions from pairing. So fast a quench leaves more disorder than a real glass has, and the composition may really crystallise or unmix.", "cell": "Number 2 of 6. One cell's values scatter about the glass's.", "atoms_in_the_cell": {"Hf": 21, "O": 66, "Zr": 12}, "structure": {"method": "A learned potential's quench, last relaxed in r²SCAN+rVV10 by our DFT code.", "cubic_cell_side_angstrom": 10.811, "positions_angstrom": {"Hf": [[1.4, 9.85, 2.31], [0.25, 5.98, 2.34], [9.68, 0.64, 7.68], [0.58, 0.15, 10.24], [7.22, 9.02, 6.73], [6.86, 0.4, 4.45], [2.94, 4.99, 0.57], [10.57, 8.36, 7.75], [6.31, 4.76, 9.3], [4.45, 2.36, 10.28], [3.37, 7.57, 3.16], [7.88, 8.14, 2.97], [3.08, 0.26, 8.24], [0.12, 5.89, 9.87], [5.07, 10.2, 2.11], [6.39, 2.18, 7.21], [2.47, 8.34, 10.24], [3.67, 0.84, 4.66], [1.91, 2.5, 2.54], [0.31, 8.07, 4.61], [3.21, 8.57, 6.25]], "O": [[9.78, 5.92, 0.75], [4.17, 7.23, 4.88], [9.3, 9.71, 6.77], [6.93, 6.65, 10.28], [9.34, 7.07, 8.95], [3.28, 2.96, 3.95], [4.82, 1.94, 5.88], [1.78, 3.7, 6.63], [7.41, 4.14, 7.65], [3.04, 6.49, 6.86], [3.08, 10.68, 6.28], [4.89, 4.42, 10.77], [10.09, 7.09, 6.27], [3.96, 5.96, 2.11], [10.51, 9.8, 3.41], [6.83, 0.19, 6.46], [6.66, 4.01, 2.79], [7.39, 6.92, 6.61], [7.14, 2.55, 5.22], [5.08, 0.67, 8.6], [8.85, 8.8, 1.34], [1.16, 8.72, 6.42], [0.49, 2.32, 3.88], [10.35, 4.62, 8.34], [6.14, 9.04, 0.34], [0.41, 0.77, 1.4], [2.51, 10.54, 10.15], [9.58, 7.19, 3.53], [8.01, 4.24, 10.52], [4.9, 10.14, 4.25], [10.11, 9.82, 9.19], [7.52, 9.13, 4.73], [2.33, 9.06, 4.28], [9.2, 4.57, 5.45], [1.61, 4.44, 9.8], [0.99, 0.68, 8.06], [9.74, 4.46, 2.97], [6.49, 2.08, 10.48], [8.86, 2.34, 1.54], [1.48, 6.49, 0.54], [2.81, 2.18, 9.03], [7.36, 9.29, 8.81], [7.14, 10.3, 2.53], [4.83, 0.51, 0.47], [3.13, 9.01, 8.35], [5.44, 8.16, 2.64], [7.26, 6.47, 2.05], [5.27, 8.51, 6.77], [5.24, 6.02, 8.33], [3.86, 6.92, 10.51], [3.32, 9.01, 1.57], [4.78, 4.75, 5.44], [1.21, 7.77, 2.65], [2.75, 0.57, 2.8], [8.71, 1.02, 3.88], [1.1, 7.45, 9.02], [9.99, 2.09, 6.45], [3.06, 2.88, 0.86], [5.22, 3.21, 8.5], [1.57, 4.47, 2.1], [8.36, 0.21, 0.09], [5.42, 1.42, 3.26], [7.91, 1.34, 8.47], [1.42, 6.19, 4.42], [0.82, 9.19, 0.46], [10.36, 1.94, 9.54]], "Zr": [[1.05, 3.07, 8.33], [9.14, 0.26, 2.06], [5.48, 3.3, 4.15], [6.44, 0.0, 10.0], [9.54, 2.83, 4.58], [8.21, 4.62, 1.75], [8.49, 2.3, 10.38], [5.4, 6.44, 6.5], [8.94, 5.5, 7.04], [8.21, 8.21, 10.3], [5.49, 7.06, 0.89], [2.68, 5.07, 5.58]]}}, "density": {"method": "The volume that VASP's r²SCAN+rVV10 gave after the learned potential's quench.", "known_error": "It was 4% from the measured density (root mean square) in 45 oxide glasses and dense films.", "g_per_cm3": 7.75}, "thermal_conductivity": {"method": "Calculated by the harmonic theory of Allen and Feldman, in r²SCAN+rVV10 without spin, by our plane-wave PAW DFT code. That relaxed the cell's atoms again at its volume, to 0.003 eV/Å, and found its force constants by perturbation theory, at 500 eV and Γ. They were interpolated to 4×4×4 wavevectors, with the long-ranged forces of the Born charges. A mode's diffusivity sums its couplings to the others by the heat flux, and we gave that sum's delta function a Gaussian's standard deviation of 1.1 meV, which is four spacings of the lower half of the modes. The modes have Bose–Einstein statistics, and the structure is frozen at every temperature. Anharmonicity, the long free paths of sound waves, any electrons' heat and a film's interfaces are left out.", "known_error": "It usually reads low, and it failed its check on films. For about 55 bulk oxide glasses at room temperature, it gave a median 0.8 of the measured value, and 0.65 to 1.1 for eight in ten. About a quarter of those were measured as diffusivities, which we multiplied by our own heat capacities. For 19 oxide and nitride films the median was 0.8 too, but that range was 0.5 to 1.6, and it predicted the changes between one laboratory's films no better than assuming none. In–Zn and In–Ga–Zn oxides read 0.45 to 0.75, and no oxide of Hf or Zr could be checked. Other temperatures are nearly unchecked, and the cold values can be much lower still, as Si₃N₄'s was at 100 K.", "cautions": ["Some of these results are doubtful; see the notes after them."], "at_300_k_w_per_m_k": 0.837, "along_x_y_and_z_at_300_k_w_per_m_k": [0.822, 0.826, 0.863], "by_temperature_w_per_m_k": {"100 K": 0.42, "150 K": 0.578, "200 K": 0.695, "250 K": 0.778, "300 K": 0.837, "400 K": 0.91, "500 K": 0.95, "600 K": 0.974}, "notes_on_the_results": {"cautions": ["In this cell, some interpolated modes away from Γ are imaginary, and are left out."]}}, "dielectric_response": {"method": "Perturbation theory in r²SCAN+rVV10 by our DFT code, on a shifted 2×2×2 mesh, with the ions' part from the harmonic modes at Γ. One soft mode can dominate that part in a cell.", "known_error": "These weren't themselves checked against measurements. In 356 oxide cells both constants were a median 2% above those of a method in VASP, whose static constant erred by about 25% against measured oxides. That one was 1.6 to 1.8 times too high for five of nine films with much La or Zr, and only 0.4 to 0.6 of the four highest measured constants, those of Nb₂O₅, SrTa₂O₆, LaLuO₃ and a bismuth borate.", "electronic_dielectric_constant": 4.39, "static_dielectric_constant": 33.4, "mean_born_charges_e": {"Hf": 4.94, "O": -2.51, "Zr": 5.13}}, "notes_on_the_results": {"remarks": ["2 of the 6 melts showed Bragg peaks at first, and ended amorphous only when cooled again, faster."]}, "run_times": ["r²SCAN+rVV10 relaxation, perturbation theory with a field and Allen–Feldman sums in our DFT code (99 atoms): 863 s on 16 vCPUs (AMD EPYC)."]}